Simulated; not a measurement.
{"formula": "SmB6O8[B(OH)3](OH)5", "space_group": "P-1", "property": "relaxed structure and formation energy", "method": {"name": "r²SCAN+rVV10", "program": "our DFT code", "known_error": "On layered crystals in our tests, it missed measured formation enthalpies by 0.08 eV per atom and volumes by 1.9% on average. Its competing phases and elements may have used one too. Put on one zero, their energies agreed within 0.13 meV per atom in nine of ten, but about one magnetic run in fifty ended in another state."}, "notes": ["The hull is built from a list of measured and predicted phases of these elements, in the same method. Most of those were relaxed by a learned potential and then loosely by DFT, which in a few left the potential's cell as it was.", "The formation energy leaves out zero-point energy, which matters with so much hydrogen.", "A label such as H1 counts that element's sites, in the structure's order.", "Our list of phases has no other structure of this formula, so none was compared.", "Sm is calculated as trivalent, with its 4f electrons held in the core, so their moment and levels are left out. Its PAW file is pslibrary's, regenerated with an added f projector that was set by agreement with VASP.", "Holding 4f in the core leaves false steps in formation energy from one lanthanide to the next. In our tests against measurement, and relative to La₂O₃, the sesquioxides in plain r²SCAN are bound too weakly by 0.4 eV for each Pr, 0.25 for Nd and 0.1 for Sm, and too strongly by up to 0.1 for Tb to Er and 0.2 for Tm. Gd's and Lu's, with 4f in the valence, are 0.15 and 0.2 too weak on that scale. The steps are smaller in alloys. The energy above the hull mostly cancels these steps. A frozen 4f shell overstates the lanthanides' contraction. In our r²SCAN tests against measured cells, insulators' volumes were typically 2% too large with Pr or Nd and 1 to 2% too small with Dy to Tm, against 0.5% too large with Y, La or Lu. Sm's empty 4f level may really lie below the conduction band, and narrow the gap.", "The gap in r²SCAN+rVV10 is usually too narrow, unless a real 4f level lies inside it."], "values": {"formation_energy_eV_per_atom": -2.178, "energy_above_hull_meV_per_atom": 0, "band_gap_eV": 6.5, "gap_is_direct": true, "least_direct_gap_eV": 6.5, "density_g_per_cm3": 2.85, "volume_Å3_per_atom": 8.91, "magnetic_order_without_4f_moments": "none", "dimensions_of_bonding": 2, "is_polar": false, "nearest_neighbours_Å": {"H–O": 0.97, "B–O": 1.35, "Sm–O": 2.39}, "neighbours": {"Sm": "9 O at 2.39 to 2.81 Å [1 more O at 3.33 Å]", "H1 and H3": "1 O at 0.97 to 0.98 Å, facing 1 O at 1.83 to 1.86 Å (O–H···O 160 to 171°)", "H2, H4, H5, H6 and H7": "1 O at 0.98 to 1.01 Å, facing 1 O at 1.54 to 1.73 Å (O–H···O 162 to 178°)", "H8": "1 O at 0.97 Å, facing 1 O at 2.19 Å (O–H···O 149°)", "B1, B3, B5 and B6": "4 O at 1.44 to 1.51 Å", "B2, B4 and B7": "3 O at 1.35 to 1.39 Å", "O1, O4, O9, O11 and O14": "2 B at 1.38 to 1.47 Å (119 to 125° apart) and 1 Sm at 2.39 to 2.48 Å", "O2, O6, O7, O12 and O16": "1 H at 0.98 to 1.00 Å and 1 B at 1.35 to 1.38 Å", "O3 and O15": "1 H at 0.97 Å, 1 B at 1.46 to 1.47 Å and 1 Sm at 2.44 to 2.53 Å", "O5": "2 B at 1.46 and 1.51 Å (118° apart) and 2 Sm at 2.46 and 2.81 Å", "O8": "1 H at 1.01 Å and 2 B at 1.49 and 1.50 Å (B–O–B 122°)", "O10 and O13": "2 B at 1.36 to 1.47 Å (124 to 125° apart)"}, "shortest_distances_of_other_pairs_Å": {"Sm–B": 2.98}, "lowest_mixture_of_other_formulas": [{"formula": "H3BO3", "space_group": "P3_2", "share_of_atoms": 0.438, "formation_energy_eV_per_atom": -1.633, "structure_is_from": "the Materials Project"}, {"formula": "SmB3O6", "space_group": "Pnma", "share_of_atoms": 0.312, "formation_energy_eV_per_atom": -3.038, "structure_is_from": "the Materials Project"}, {"formula": "HBO2", "space_group": "P2_1/c", "share_of_atoms": 0.25, "formation_energy_eV_per_atom": -2.038, "structure_is_from": "the Materials Project"}], "energy_above_that_mixture_meV_per_atom": -5}, "structure": {"cell": {"a": 6.792, "b": 7.124, "c": 12.279, "alpha": 92.61, "beta": 99.63, "gamma": 102.22}, "sites": [["Sm", "2i", 0.2106, 0.2401, 0.4544], ["H", "2i", 0.0427, 0.1639, 0.1348], ["H", "2i", 0.0348, 0.6084, 0.0842], ["H", "2i", 0.1296, 0.5661, 0.6446], ["H", "2i", 0.2025, 0.7405, 0.2244], ["H", "2i", 0.2741, 0.5105, 0.8746], ["H", "2i", 0.3938, 0.2355, 0.0875], ["H", "2i", 0.4501, 0.1727, 0.9099], ["H", "2i", 0.4845, 0.9735, 0.6366], ["B", "2i", 0.066, 0.8295, 0.3625], ["B", "2i", 0.1212, 0.0071, 0.7801], ["B", "2i", 0.2655, 0.756, 0.5447], ["B", "2i", 0.2808, 0.6667, 0.0144], ["B", "2i", 0.3231, 0.2941, 0.7073], ["B", "2i", 0.3432, 0.6241, 0.368], ["B", "2i", 0.4091, 0.4014, 0.225], ["O", "2i", 0.0442, 1.0005, 0.3055], ["O", "2i", 0.1005, 0.8993, 0.8667], ["O", "2i", 0.1217, 0.6923, 0.6191], ["O", "2i", 0.1262, 0.3042, 0.6392], ["O", "2i", 0.1659, 0.8932, 0.4771], ["O", "2i", 0.1751, 0.6936, 0.098], ["O", "2i", 0.1878, 0.5277, 0.9301], ["O", "2i", 0.2058, 0.7387, 0.3068], ["O", "2i", 0.286, 0.5915, 0.4743], ["O", "2i", 0.3018, 0.1338, 0.7782], ["O", "2i", 0.302, 0.4333, 0.308], ["O", "2i", 0.3209, 0.2498, 0.1495], ["O", "2i", 0.4107, 0.4735, 0.7796], ["O", "2i", 0.4494, 0.2702, 0.6243], ["O", "2i", 0.4751, 0.8479, 0.5999], ["O", "2i", 0.4764, 0.7654, 0.0172]], "relaxed_in": "r²SCAN+rVV10", "before_relaxation": {"source": "a measured one from the Crystallography Open Database", "space_group": "P-1", "cell": {"a": 6.819, "b": 7.152, "c": 12.601, "alpha": 94.75, "beta": 99.05, "gamma": 101.92}, "sites": [["Sm", "2i", 0.2236, 0.2385, 0.4551], ["H", "2i", 0.009, 0.163, 0.141], ["H", "2i", 0.072, 0.611, 0.101], ["H", "2i", 0.114, 0.593, 0.642], ["H", "2i", 0.234, 0.716, 0.25], ["H", "2i", 0.277, 0.537, 0.894], ["H", "2i", 0.387, 0.24, 0.1], ["H", "2i", 0.445, 0.188, 0.92], ["H", "2i", 0.48, 0.955, 0.612], ["B", "2i", 0.0668, 0.8231, 0.3649], ["B", "2i", 0.1168, 0.0183, 0.7731], ["B", "2i", 0.2627, 0.758, 0.5413], ["B", "2i", 0.2846, 0.6622, 0.0178], ["B", "2i", 0.3201, 0.2999, 0.7033], ["B", "2i", 0.3436, 0.6172, 0.3679], ["B", "2i", 0.4203, 0.3913, 0.229], ["O", "2i", 0.0495, 0.9903, 0.3085], ["O", "2i", 0.1001, 0.909, 0.8544], ["O", "2i", 0.1125, 0.6981, 0.6096], ["O", "2i", 0.1275, 0.3021, 0.6321], ["O", "2i", 0.1751, 0.8947, 0.4748], ["O", "2i", 0.1842, 0.684, 0.1028], ["O", "2i", 0.1848, 0.535, 0.9297], ["O", "2i", 0.1948, 0.7159, 0.3085], ["O", "2i", 0.2908, 0.5902, 0.4733], ["O", "2i", 0.2964, 0.145, 0.7725], ["O", "2i", 0.3117, 0.4238, 0.3112], ["O", "2i", 0.3326, 0.2384, 0.1544], ["O", "2i", 0.4018, 0.4828, 0.774], ["O", "2i", 0.4529, 0.2708, 0.6251], ["O", "2i", 0.4678, 0.8504, 0.6008], ["O", "2i", 0.4799, 0.7603, 0.0218]]}}, "measured": ["The calculation began from the structure of COD 4328541 (Inorganic Chemistry, 2012, doi:10.1021/ic202516z)."], "notes_on_the_results": {"notes": ["DFT reaches this structure both by itself and after a learned potential has taken the relaxation's first steps. No distortion of lower symmetry was looked for, except any that an order of spins or orbitals brings, so the crystal may be unstable against one.", "Through its 9 O, Sm shares edges with 1 Sm and 5 B, and corners with 6 B. Through its 3 to 4 O, each B shares edges with 0 to 2 Sm, and corners with 0 to 3 Sm and 0 to 4 B (B–O–B 118 to 125°).", "The strongest bonds, judged by their lengths, form layers and separate H₃BO₃ groups, and the shortest contact between those is H–O at 1.54 Å. Between atoms other than H it is O–O at 2.54 Å.", "The formation energy is relative to rhombohedral Sm, H₂ molecules, α-rhombohedral B and O₂ molecules.", "The SmB₃O₆ in the mixture lies 22 meV per atom below a measured form, which is in space group C2/c (COD 1510947).", "The relaxed crystal is itself among the listed phases, one from the Materials Project, and the Materials Project or the COD lists a sample in its space group.", "No moments survive from a start with parallel spins.", "The band gap is direct, at Γ. The valence bands are as high at the zone-boundary point k = (0, 0, 0.5), to within 0.01 eV. Here k is in the reciprocal axes of the conventional cell."]}, "run_times": {"relaxation_and_ground_state": ["The learned potential PET-OMat, first guess at the structure, which DFT may not use (64 atoms): 41 s on 4 vCPUs (AMD EPYC).", "Our DFT code, r²SCAN+rVV10 single point, 2 runs (64 atoms, 18 k-points, spin-polarised): 19 to 20 s each on 16 vCPUs (AMD EPYC).", "Our DFT code, r²SCAN+rVV10 relaxation, 4 runs (64 atoms): from 24 s (12 k-points, 9 steps) to 60 s (18 k-points, 11 steps) on 16 vCPUs (AMD EPYC), summing to 2.4 min.", "Our DFT code, r²SCAN+rVV10 single point with band energies, 2 runs (64 atoms, 24 k-points): 21 s (bands at 29 k-points) and 43 s (bands at 103 k-points) on 16 vCPUs (AMD EPYC).", "Together these used 68 vCPU-minutes."]}}